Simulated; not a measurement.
{"film": "amorphous In–Ga–Zn oxide (In:Ga:Zn = 4:2:3)", "defect": "one H in an oxygen vacancy", "method": "Plane-wave PAW DFT in VASP 6.6.1, with the potentials In_d, Ga_d_GW, Zn, O and H, at 450 eV, in a periodic amorphous cell of about 72 metal atoms, made self-consistent at the one k-point (¼, ¼, ¼). Each run begins with a rough one in PBEsol, which in a charged cell gives a BRMIX warning, as it starts from neutral atoms. Every run is a single point at a structure that r²SCAN relaxed in our DFT code, in a cell that a learned potential had quenched. A defect's structure is a minimum from a search about one site. It needn't be the lowest there, nor its charge the stable one. The cell has one defect for about 100 O, and a uniform background cancels any charge. Its O are matched to the perfect film's by the least movement, which also names any vacant site, and a distance from the defect is from the nearest of that site and its H. r²SCAN and LAK are meta-GGAs, and HSE06 is a screened hybrid. A quadrupole coupling, as NMR sees it, is C_Q = eQV_zz/h, where V_zz is the largest principal value in size of the electric field gradient at the nucleus, with the atoms at rest and no spin. η is that tensor's asymmetry, from 0 to 1, and near 1 the sign of C_Q means little. Q is 2.85783 for ²H, −25.58 for ¹⁷O, 772 for ¹¹⁵In, 107 for ⁷¹Ga and 122 for ⁶⁷Zn, in mb (Pyykkö, Mol. Phys. 116, 1328, 2018), the last good to 8%. The cores are frozen, so their polarisation is left out. The atoms described are any H, any hydroxyl's O, the nearest metal to any H on metal and, where electrons are trapped, the nearby metal or pair of metals whose spheres gain most s electrons in r²SCAN. Beside an H, those must also match the metals that hold the electrons in our DFT code. If that leaves no O or no metal, the most changed one is added, which is that within 4 Å whose 1s level the defect moves most, up or down. In, Ga and Zn count as bonded to O within 2.65, 2.35 and 2.5 Å, and to H within 2.45, 2.2 and 2.25, and H to O within 1.3.", "film's_making": "The film is modelled by 6 cubic, periodic and stoichiometric cells of 168 atoms, with no surface and no hydrogen of their own. A learned potential cooled each from a melt, at 10 K/ps from 1,900 to 700 K, at no pressure. 2 more of this film's cells were dropped for beginning to crystallise. r²SCAN relaxed the cells to zero pressure, though a cube keeps a shear stress of about 1 GPa, and aged them: it put a vacancy (neutral, and +2) or a proton at each O, or a hydride beside each metal atom, relaxed, undid that and relaxed again, and kept any form that was over 0.04 eV lower with no O–O or metal–metal bond. A wider search can still find lower ones. A sputtered or ALD film isn't made so, and its structure may differ.", "known_errors": "Against PySCF's r²SCAN with all electrons in 11 small molecules, the gradients at In, Ga and Zn were on average 10 to 12% too small with the usual potentials, and 2 to 4% with semicore ones, which free the next s and p shells. With either they were about 4% too small at O, and 3% too large at H. In four cells of amorphous InGaZnO₄, semicore potentials raised In's by 10%, Ga's by 9% and Zn's by 4%. No value here is corrected for that. In five defects' cells with the usual potentials, a cutoff of 600 eV or four k-points moved an element's in r²SCAN by under 1% on average. No larger cell was tried, and no second code has repeated a film.", "lab_check": "Against seven measured couplings of Zn, Ga and O in crystalline oxides and hydroxides, r²SCAN's median miss was 20%, which misses our bar of 15%, LAK's 20% and HSE06's 18%. r²SCAN's were 20 to 26% too small at three Ga, 43% at the one Zn, and up to 17% too large at three O. With semicore potentials, which we tried afterwards, its median miss was 18%. We found none at In or H, or in a film.", "series": "Quadrupole couplings: single H atoms in oxygen vacancies in amorphous In–Ga–Zn oxide (In:Ga:Zn = 4:2:3)", "cell": {"name": "cell 2, site 107, from a later search", "atoms_with_no_defect": "In32 Ga16 Zn24 O96", "side_Å": 12.93, "film's_density_g/cm³": 6.04}, "charge": "−1", "hydrogen_is": "H on metal", "metals_about_the_vacant_site_in_the_perfect_film": "InGaZn2", "atoms_within_4_Å_of_the_defect_or_described_below,_by_their_numbers_in_this_cell,_xyz_in_Å": "the vacant site: 1.54 -0.60 0.19; H 167: 0.00 0.00 0.00; Ga 42: 1.96 0.67 1.16; In 18: -0.89 -1.52 0.00; Zn 51: 2.52 -0.05 -1.39; Zn 71: 3.19 -1.60 0.44; O 114: 1.08 2.36 0.83; O 103: 1.09 0.37 2.82; O 149: -2.80 -0.52 -0.35; O 117: -1.07 -1.42 -2.29; O 125: -0.75 -1.77 2.18; In 17: 0.42 2.65 -1.24; O 109: -0.46 1.44 -2.67; O 127: 2.17 -2.39 2.66; O 75: 2.96 -3.36 -0.45; O 101: 2.40 1.91 -1.55; O 118: 4.28 -1.10 -1.34; In 24: -2.24 0.40 -2.24; Ga 40: 0.77 -1.35 3.22; O 151: -1.41 2.94 -0.16; O 99: 1.98 -0.79 -3.05; O 110: 3.66 1.48 1.61; Zn 59: -0.66 3.14 1.53; O 163: -0.47 -3.46 -0.65; O 122: 4.76 -1.52 1.61; Zn 56: -2.05 -0.53 3.12; Ga 33: 0.36 -1.54 -3.45; O 116: -2.99 0.90 2.25; Zn 63: 4.00 2.34 -0.19; In 0: 1.32 -4.24 -1.37", "about_this_form": ["Its H is bonded as at charge +1, and metals nearby trap the two further electrons. Except in Ga-rich films with no In, such forms nearly always lie over their site's form at +1 in HSE06, even with the Fermi level at the conduction edge."], "nuclei": [{"nucleus": "²H of atom 167", "is": "an H on metal", "neighbours_(and_how_many_O_each_metal_has)": "In at 1.76 Å (4 O); nearest O at 2.73 and 2.87 Å", "C_Q_MHz": {"r²SCAN": 0.058, "LAK": 0.061, "HSE06": 0.059}, "η": {"r²SCAN": 0.12, "LAK": 0.13, "HSE06": 0.12}}, {"nucleus": "¹⁷O of atom 163", "is": "the most changed O within 4 Å", "neighbours_(and_how_many_O_each_metal_has)": "Ga at 1.97 Å (6 O), In at 2.09 Å (4 O), In at 2.09 Å (5 O)", "from_the_defect_Å": 3.55, "in_the_perfect_film": "Ga at 1.90 Å (4 O), In at 2.10 Å (5 O), In at 2.11 Å (5 O)", "moved_from_there_Å": 0.11, "in_the_perfect_film_in_r²SCAN": {"C_Q_MHz": 6.14, "η": 0.17}, "C_Q_MHz": {"r²SCAN": 5.59, "LAK": 5.29, "HSE06": 5.74}, "η": {"r²SCAN": 0.47, "LAK": 0.44, "HSE06": 0.51}}, {"nucleus": "¹¹⁵In of atom 18", "is": "the nearest metal to an H on metal", "neighbours": "O at 2.09, 2.19, 2.20 and 2.30 Å; H at 1.76 Å; nearest metal Ga at 3.18 Å", "from_the_defect_Å": 1.76, "in_the_perfect_film": "O at 2.10, 2.10, 2.11, 2.22 and 2.41 Å; nearest metal In at 3.29 Å", "moved_from_there_Å": 0.23, "in_the_perfect_film_in_r²SCAN": {"C_Q_MHz": 259, "η": 0.92}, "C_Q_MHz": {"r²SCAN": -320, "LAK": -315, "HSE06": -336}, "η": {"r²SCAN": 0.27, "LAK": 0.26, "HSE06": 0.27}}, {"nucleus": "⁷¹Ga of atom 42", "is": "a metal with a share of the trapped electrons", "neighbours": "O at 1.89, 1.93 and 1.94 Å; nearest metal Zn at 2.68 Å", "from_the_defect_Å": 1.66, "in_the_perfect_film": "O at 1.83, 1.85, 1.86 and 1.88 Å; nearest metal Zn at 3.05 Å", "moved_from_there_Å": 0.29, "s_electrons_gained_in_r²SCAN": 0.08, "in_the_perfect_film_in_r²SCAN": {"C_Q_MHz": 6.3, "η": 0.59}, "C_Q_MHz": {"r²SCAN": -16.1, "LAK": -17.8, "HSE06": -17.3}, "η": {"r²SCAN": 0.61, "LAK": 0.56, "HSE06": 0.6}}], "other_atoms_within_4_Å": {"columns": "the atom (and its neighbours), its distance from the defect in Å, C_Q in MHz in the perfect film in r²SCAN, the same here in r²SCAN, LAK and HSE06, and η here in r²SCAN", "rows": ["Zn 51 (3 O, was 4 O) 1.94 21.9 27.5 27.8 27.8 0.36", "Zn 71 (3 O, was 5 O) 1.95 -16.7 16.3 17.3 17.4 0.27", "O 114 (In2GaZn) 2.73 -2.58 2.69 -2.56 2.84 0.98", "O 103 (InGa2) 2.84 5.01 5.26 4.92 5.46 0.43", "O 149 (In4) 2.87 2.74 -2.02 -2.00 -2.04 0.89", "O 117 (In2Ga2, was In2Ga) 2.90 4.75 2.70 2.55 2.84 0.70", "O 125 (In2GaZn) 2.90 -3.45 -2.14 -2.06 -2.26 0.48", "In 17 (5 O) 2.95 215 205 203 214 0.20", "O 109 (In3) 3.07 6.24 5.97 5.52 6.26 0.19", "O 127 (Ga2Zn, was Ga2Zn2) 3.12 2.21 2.52 2.32 2.70 0.53", "O 75 (In3Zn) 3.17 2.67 3.07 2.91 3.14 0.51", "O 101 (In2Zn2) 3.18 2.09 2.51 2.33 2.62 0.47", "O 118 (InGaZn2) 3.18 3.60 3.36 3.11 3.55 0.57", "In 24 (5 O) 3.19 277 255 252 267 0.70", "Ga 40 (4 O) 3.21 16.8 17.2 17.2 17.9 0.95", "O 151 (InGaZn) 3.27 4.00 4.41 4.09 4.59 0.51", "O 99 (InGaZn) 3.28 5.39 6.06 5.75 6.26 0.21", "O 110 (GaZn3) 3.30 3.32 2.51 2.41 2.64 0.64", "Zn 59 (4 O) 3.55 -27.3 -26.2 -26.3 -27.5 0.72", "O 122 (Zn4) 3.64 -1.76 -1.30 -1.22 -1.30 0.60", "Zn 56 (4 O) 3.77 -19.1 -19.1 -19.4 -19.9 0.24", "Ga 33 (4 O) 3.80 -8.4 17.6 17.4 17.9 0.54", "O 116 (InGaZn) 3.85 4.08 4.14 3.80 4.36 0.76", "Zn 63 (5 O) 3.86 6.3 8.1 8.3 8.1 0.92", "In 0 (5 O) 3.97 -172 -163 -160 -173 0.95"]}, "run_times": ["r²SCAN ground state, with core levels and field gradients, in VASP, 2 runs (168 atoms): 508 to 518 s each on 16 vCPUs (AMD EPYC, Intel Xeon).", "LAK ground state, with core levels and field gradients, in VASP (168 atoms): 626 s on 16 vCPUs (Intel Xeon).", "HSE06 ground state, with core levels and field gradients, in VASP (168 atoms): 3,138 s on 16 vCPUs (AMD EPYC)."]}